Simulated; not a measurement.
{"formula": "LiPaICl4", "space_group": "C2/m", "property": "relaxed structure and formation energy", "method": {"name": "r²SCAN+rVV10", "program": "dft", "known_error": "On compounds of Pa to Cm in our tests, with or without rVV10, it missed over 50 measured formation enthalpies by 0.07 to 0.08 eV per atom and 147 volumes by 2.2% on average. Its competing phases and elements may have used any of our builds. Put on one zero, their energies agreed within 0.13 meV per atom in nine of ten, but about one magnetic run in fifty ended in another state."}, "notes": ["DFT took every step of the relaxation. No distortion of lower symmetry was looked for, except any that an order of spins or orbitals brings, so the crystal may be unstable against one.", "The values with spin–orbit coupling rest on a further run, with no atom moved and the spins started along c. All the others leave it out. With Pa to Cm we haven't tested the coupling's effect on the formation energy against measurement, and it can differ much between functionals and between programs.", "The hull is built from a list of measured and predicted phases of these elements, in the same method. Most of those were relaxed by a learned potential and then loosely by DFT, which in a few left the potential's cell as it was.", "In our tests the cohesive energies of Th to Cm missed by up to 1 eV per atom.", "A label such as Cl1 counts that element's sites, in the structure's order.", "The formation energy is relative to bcc Li, tetragonal Pa, solid I₂ and Cl₂ molecules.", "Our list of phases has no other structure of this formula, so none was compared.", "Few compounds of Pa have been made, so a missing competing phase is likelier than usual.", "A partly filled 5f shell has several states in r²SCAN, and a calculation can end in one that is up to 0.1 eV per atom above the lowest, with another gap and another ranking of the magnetic orders.", "The moments on protactinium are the spins alone, without the orbital moment, which opposes the spin and is usually as large or larger. The real moments on protactinium, and their order, may be quite different, or they may vanish.", "Protactinium has no stable isotope, so this crystal is radioactive.", "Its gap is called direct or indirect in the zone of the magnetic cell, which is twice as large as the crystal's primitive cell and folds its bands. r²SCAN puts the filled 5f levels of protactinium too high and the empty ones too low, so the real gap may be much wider than r²SCAN's, as it was by 1.5 to 2 eV in our tests of three dioxides.", "With spin–orbit coupling a gap in r²SCAN+rVV10 is usually too narrow, so it needn't be nearer the real one than the gap without.", "r²SCAN+rVV10 can choose the wrong magnetic order, or give one to a crystal that really has none."], "caution": "Some of these results are doubtful; see the notes after them.", "values": {"formation_energy_eV_per_atom": -1.976, "energy_above_hull_meV_per_atom": 67, "cohesive_energy_eV_per_atom": 4.15, "band_gap_eV": 0.92, "gap_is_direct": true, "least_direct_gap_eV": 0.92, "density_g_per_cm3": 4.08, "volume_Å3_per_atom": 29.42, "magnetic_order": "antiferromagnetic", "kind_of_order_is_decided_in_this_method": true, "net_moment_μB_per_formula_unit": 0.0, "formation_energy_with_spin_orbit_eV_per_atom": -1.971, "band_gap_with_spin_orbit_eV": 0.77, "dimensions_of_bonding": 3, "is_polar": false, "nearest_neighbours_Å": {"Li–Cl": 2.29, "Pa–Cl": 2.64, "Pa–I": 3.11}, "neighbours": {"Li": "4 Cl (1 at 2.29, 1 at 2.32 and 2 at 2.44 Å) [LiCl₄, with angles of 83, 100, 101 and 151°]", "Pa": "6 Cl at 2.64 to 3.00 Å and 2 I at 3.11 and 3.33 Å [distorted PaCl₆I₂ triangular dodecahedron]", "I": "2 Pa at 3.11 and 3.33 Å (110° apart)", "Cl1": "1 Li at 2.32 Å and 1 Pa at 2.64 Å", "Cl2": "1 Li at 2.29 Å and 1 Pa at 2.65 Å", "Cl3": "1 Li at 2.44 Å and 2 Pa at 2.72 and 3.00 Å"}, "lowest_mixture_of_other_formulas": [{"formula": "PaCl4", "space_group": "I4_1/a", "share_of_atoms": 0.595, "formation_energy_eV_per_atom": -2.297, "structure_is_by_analogy": true}, {"formula": "Li2PaI6", "space_group": "P-31c", "share_of_atoms": 0.214, "formation_energy_eV_per_atom": -1.264, "structure_is_by_analogy": true}, {"formula": "LiCl", "space_group": "Fm-3m", "share_of_atoms": 0.191, "formation_energy_eV_per_atom": -2.126, "structure_is_from": "the Materials Project"}], "energy_above_that_mixture_meV_per_atom": 67}, "structure": {"cell": {"a": 12.243, "b": 8.565, "c": 7.996, "beta": 100.71}, "sites": [["Li", "4i", 0.1226, 0, 0.3341], ["Pa", "4i", 0.2834, 0, 0.8898], ["I", "4i", 0.4665, 0, 0.2172], ["Cl", "4i", 0.0674, 0, 0.7698], ["Cl", "4i", 0.272, 0, 0.5551], ["Cl", "8j", 0.1864, 0.188, 0.1438]], "relaxed_in": "r²SCAN+rVV10", "before_relaxation": {"source": "a calculated one from the Alexandria database", "space_group": "C2/m", "cell": {"a": 12.464, "b": 8.704, "c": 8.665, "beta": 106.26}, "sites": [["Li", "4i", 0.1361, 0, 0.3026], ["Pa", "4i", 0.2785, 0, 0.8927], ["I", "4i", 0.4852, 0, 0.2051], ["Cl", "4i", 0.0599, 0, 0.8056], ["Cl", "4i", 0.2362, 0, 0.5755], ["Cl", "8j", 0.2107, 0.1898, 0.1512]]}}, "notes_on_the_results": {"notes": ["The crystal's relaxation moved far from the starting structure.", "Through its 4 Cl, Li shares an edge with 1 Pa, and corners with 4 Pa. Through its 2 I and 6 Cl, Pa shares edges with 1 Li and 3 Pa, and corners with 4 Li.", "Started from a learned potential's guess instead, DFT relaxes the crystal into another form, which isn't clearly lower.", "The PaCl₄ in the mixture lies 2 meV per atom below a measured form, which is in space group I4_1/amd (COD 4031206).", "In its magnetic order, a distortion shifts atoms by up to 0.09 Å, which is averaged out in the structure that is given. Before that averaging, Pa has 6 Cl at 2.64 to 3.02 Å.", "Spin–orbit coupling changes the gap by at most a third, and on average narrows the direct gaps by under a third of the least one, so the bands are taken not to be inverted by it."]}, "run_times": {"relaxation_and_ground_state": ["The learned potential PET-MAD, first guess at the structure, which DFT may not use (14 atoms): 19 s on 4 vCPUs (AMD EPYC).", "r²SCAN+rVV10 single point (14 atoms, 18 k-points, spin-polarised): 8.4 min on 4 vCPUs (Intel Xeon).", "r²SCAN+rVV10 relaxation, 10 runs (spin-polarised): from 17 s (14 atoms, 24 k-points, 2 steps) to 4.7 min (28 atoms, 32 k-points, 11 steps) on 16 vCPUs (Intel Xeon), summing to 16 min.", "r²SCAN+rVV10 single point, 40 runs (spin-polarised): from 9 s (14 atoms, 36 k-points, light settings) to 66 s (28 atoms, 64 k-points) on 16 vCPUs (Intel Xeon), summing to 15 min.", "r²SCAN+rVV10 single point, 3 runs (14 atoms): from 14 s (30 k-points, light settings) to 39 s (24 k-points, spin-polarised) on 4 vCPUs (Intel Xeon), summing to 69 s.", "r²SCAN+rVV10 single point with band energies, 3 runs (28 atoms, spin-polarised): from 54 s (18 k-points, bands at 15 k-points) to 3.1 min (64 k-points, bands at 117 k-points) on 16 vCPUs (Intel Xeon), summing to 7.1 min.", "r²SCAN+rVV10+SOC single point with band energies, 2 runs (28 atoms, 18 k-points): 92 s (with a search for the band edges over many further k-points) and 96 s (bands at 15 k-points) on 16 vCPUs.", "Together these used 12 vCPU-hours."]}}